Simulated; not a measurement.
{"formula": "La5Ru3Al2", "space_group": "I2_13", "property": "surface energy and work function", "of": {"face": "(1 0 0)", "terminations": ["La, with La2Ru2 at 0.59 Å beneath it as cut", "2 La, with Ru at 0.29 Å beneath it as cut"]}, "method": {"name": "r²SCAN on a slab", "program": "dft", "known_error": "In our r²SCAN tests, work functions were 0.2 eV too low on average and up to 0.7 (37 faces of 16 crystals), and five elements' mean surface energies within 21% of measurement; compounds' are untested."}, "notes": ["The surface stress is rough: in our test on one face of a metal, it went from 0.8 to 1.9 N/m with the mesh and the thickness.", "The cut breaks 18.2 La–La (3.56 to 4.00 Å), 14.1 La–Ru (2.80 to 3.40 Å), 8.1 La–Al (3.29 to 3.39 Å) and 2.0 Ru–Al (2.63 Å) bonds per nm², for the two new faces together.", "The slab's two sides differ, so its energy and stress are their means, and any pair of numbers is in the order of the terminations.", "The slab is bare and stoichiometric. A learned potential (PET-OMat) chose its cut and starting positions, from which r²SCAN relaxed it, with its middle held. A reconstruction may have been missed, and no other thickness was tried."], "caution": "Some of these results are doubtful; see the notes after them.", "values": {"mean_surface_energy_J_per_m2": 1.12, "work_function_eV": [2.75, 2.72], "mean_tensile_surface_stress_averaged_over_directions_N_per_m": 0.6, "outer_atoms_move_out_from_slab_middle_A": [{"La": -0.25}, {"La": 0.22}]}, "structure": {"cell": {"a": 9.952}, "sites": [["La", "8a", 0.1049, 0.1049, 0.1049], ["La", "12b", 0.4405, 0, 0.25], ["Ru", "12b", 0.8655, 0, 0.25], ["Al", "8a", 0.2924, 0.2924, 0.2924]], "relaxed_in": "r²SCAN", "starting_structure": "a calculated one from the Materials Project", "slab": {"atoms": 60, "thickness_A": 14.9, "surface_cell": {"a": 9.95, "b": 9.95, "gamma": 90.0}}}, "ground_state": {"method": "r²SCAN", "program": "dft", "energy_above_hull_meV_per_atom": 0, "magnetic_order": "none"}, "notes_on_the_results": {"notes": ["Relaxing moves La atoms by up to 1.3 Å, so the values are of a face that has rearranged, and may no longer end as it was cut.", "Another cut of this face gives 1.08 J/m²."]}, "run_times": {"this_property": ["The learned potential PET-OMat, first guess at the structure, which DFT may not use (20 atoms): 9 s on 4 vCPUs (AMD EPYC).", "The learned potential PET-OMat, screening and relaxations of candidate slabs, 4 runs (at most 112 atoms): from 58 s (1 face) to 3.5 min (9 faces) on 16 vCPUs, summing to 8.4 min.", "r²SCAN relaxation in a fixed cell, 6 runs (cell with vacuum): from 3.9 min (40 atoms, 25 k-points, 7 steps) to 10 min (60 atoms, 15 k-points, 12 steps) on 16 vCPUs (AMD EPYC), summing to 35 min.", "r²SCAN single point, 10 runs: from 2.4 min (40 atoms, 49 k-points, cell with vacuum) to 5.0 min (40 atoms, 240 k-points) on 16 vCPUs (AMD EPYC), summing to 36 min.", "Together these used 21 vCPU-hours.", "These runs were for 6 cuts of its faces together."]}}